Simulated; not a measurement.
{"formula": "Cs2PbPuO6", "space_group": "C2/m", "property": "band gap", "method": {"name": "HSE06, without phonons or spin–orbit coupling", "program": "dft", "known_error": "We have no test on such magnets, and in our tests on four magnetic dioxides of actinides HSE06 missed the measured gap by 0.3 eV on average."}, "notes": ["The least direct gap is taken within one spin.", "HSE06's band edges were sought on its k-mesh, at points where the ground state's bands lie at or near their edges, and where its own levels pointed to a narrower gap. So a place that symmetry doesn't fix is usually taken from those bands, and is only rough.", "Spin–orbit coupling, which is left out, splits a partly filled f shell, and may change this gap markedly.", "Coordinates of k are in the reciprocal axes of the conventional cell.", "The remaining notes are on the crystal's structure and ground state.", "A partly filled 5f shell has several states in r²SCAN, and a calculation can end in one that is up to 0.1 eV per atom above the lowest, with another gap and another ranking of the magnetic orders. An order of the 5f electrons can distort a crystal far more here than it really does: in our tests it strained a cubic one by 3.5%.", "r²SCAN puts the filled 5f levels of plutonium too high and the empty ones too low, so the real gap may be much wider than r²SCAN's, as it was by 1.5 to 2 eV in our tests of three dioxides.", "r²SCAN can choose the wrong magnetic order, or give one to a crystal that really has none."], "caution": "The crystal's structure or ground state is in some doubt; see the notes after the results.", "values": {"band_gap_eV": 1.65, "gap_type": "between opposite spins", "valence_top_at": "Γ", "conduction_bottom_at": "zone-boundary point k = (0.5, 0.5, −0.5)", "least_direct_gap_eV": 1.69, "least_direct_gap_at": "near k = (1, 0.2, 0)", "band_gap_with_spin_orbit_eV": null}, "structure": {"cell": {"a": 20.999, "b": 6.295, "c": 10.858, "beta": 100.23}, "sites": [["Cs", "4i", 0.0607, 0, 0.6873], ["Cs", "4i", 0.1889, 0, 0.0635], ["Cs", "4i", 0.3105, 0, 0.4412], ["Cs", "4i", 0.4342, 0, 0.8152], ["Pb", "2a", 0, 0, 0], ["Pb", "2d", 0, 0.5, 0.5], ["Pb", "4i", 0.2401, 0, 0.7454], ["Pu", "4i", 0.1193, 0, 0.3749], ["Pu", "4i", 0.3813, 0, 0.1328], ["O", "4i", 0.0586, 0, 0.1721], ["O", "4i", 0.1783, 0, 0.5506], ["O", "4i", 0.3243, 0, 0.9692], ["O", "4i", 0.4426, 0, 0.3255], ["O", "8j", 0.0644, 0.2739, 0.9257], ["O", "8j", 0.0651, 0.2251, 0.4303], ["O", "8j", 0.1735, 0.211, 0.3227], ["O", "8j", 0.1739, 0.2798, 0.8111]], "relaxed_in": "r²SCAN", "starting_structure": "a calculated one from the Alexandria database"}, "ground_state": {"method": "r²SCAN", "program": "dft", "energy_above_hull_meV_per_atom": 71, "band_gap_eV": 1.0, "band_gap_with_spin_orbit_eV": 0.85, "magnetic_order": "ferrimagnetic"}, "notes_on_the_results": {"notes": ["The valence top is in the spin of the positive moments, and the conduction bottom in the other.", "HSE06 with spin–orbit coupling isn't set up here for magnets. The change that the coupling makes in r²SCAN would leave a gap of 1.51 eV, but what it does to this partly filled shell there needn't hold in HSE06.", "The remaining notes are on the crystal's structure and ground state.", "The crystal's relaxation began in space group Fm-3m with 10 atoms in the primitive cell, and didn't keep that symmetry.", "The ground state's moments on plutonium are the spins alone, without the orbital moments that spin–orbit coupling brings. The real moments on plutonium, and their order, may be quite different, or they may vanish.", "Against the structure on which the magnetic orders were first compared, the lowest one's relaxation shifts atoms by up to 0.37 Å.", "The ground state's band edges weren't searched for again with spin–orbit coupling, so its gap with that may be too wide."]}, "run_times": {"this_property": ["HSE06 single point with band energies, 2 runs (40 atoms, 12 k-points, bands at 6 k-points, spin-polarised): 15 to 22 min each on 32 vCPUs (Intel Xeon).", "PBEsol+U single point, 2 runs (40 atoms, 6 k-points, spin-polarised): 1.7 to 1.8 min each on 4 vCPUs (Intel Xeon).", "PBEsol+U search for the lowest filling of the orbitals (40 atoms, 6 k-points, spin-polarised, light settings): 95 s on 4 vCPUs (Intel Xeon).", "Together these used 20 vCPU-hours."]}}